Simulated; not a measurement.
{"series": "Wet etching by HF, with no further water molecules: Si–NHSiH₃, with NH₂ or OH on the centre", "what_changes": "the number of OH groups on the centre", "about": "These values are gathered from the members' own records, and the series may have further members that aren't given here. A pair of members is compared in the methods that have both. The methods disagree on it if two put it in opposite orders, each by more than any stated margin, and it's otherwise too close to tell if one is within that margin. Signs are counted likewise. A percentage is null where the mean size is within the margin. Agreement between methods doesn't show that they're right.", "quantities": [{"quantity": "the free-energy barrier at 25 °C, in kJ/mol, as the largest rise from the separate reactants, their complex or an intermediate", "methods_and_checks": ["Each cluster is a free molecule, whose name gives the bond that breaks after a dash, or as atoms 1 and 2 of its SMILES, and one step's rate isn't a film's etch rate. The functionals' values are def2-TZVPD single points by PySCF 2.15.1, in SMD water unless another continuum is named, on B3LYP-D4's structures, which a learned potential proposed, and with B3LYP-D4's vibrations. Any CCSD(T) is Psi4 1.11's DLPNO, with MP2's correction to the basis limit and ωB97M-V's solvation. The separate reactants are the cluster alone, and the etchant with its waters, each at 1 mol/L but for water, which is pure. Every method's barrier is along the path whose top is the lowest found by ωB97M-V, though it may start from a minimum beside that path, and every method's highest free energy is on that same path, which needn't be the lowest by the other methods. These calculations missed their check against measurements. ωB97M-V's barriers are 13 kJ/mol (17%) off on average for molecules in water, and order 49 of 53 clearly different pairs rightly, but its differences are about as far off as the measured ones are large. Against films' etch rates it's 27 kJ/mol (30%) off for Si, Ge and their compounds, and 44 (54%) too low for metals' oxides. It orders only 24 of 35 clear pairs of films rightly, and wrongly makes nitride faster than silica in dilute HF, and Ge slower than Si in H₂O₂."]}, {"quantity": "the path's highest free energy above the separate reactants at 25 °C, in kJ/mol", "methods_and_checks": ["Each cluster is a free molecule, whose name gives the bond that breaks after a dash, or as atoms 1 and 2 of its SMILES, and one step's rate isn't a film's etch rate. The functionals' values are def2-TZVPD single points by PySCF 2.15.1, in SMD water unless another continuum is named, on B3LYP-D4's structures, which a learned potential proposed, and with B3LYP-D4's vibrations. Any CCSD(T) is Psi4 1.11's DLPNO, with MP2's correction to the basis limit and ωB97M-V's solvation. The separate reactants are the cluster alone, and the etchant with its waters, each at 1 mol/L but for water, which is pure. Every method's barrier is along the path whose top is the lowest found by ωB97M-V, though it may start from a minimum beside that path, and every method's highest free energy is on that same path, which needn't be the lowest by the other methods. These calculations missed their check against measurements. ωB97M-V's barriers are 13 kJ/mol (17%) off on average for molecules in water, and order 49 of 53 clearly different pairs rightly, but its differences are about as far off as the measured ones are large. Against films' etch rates it's 27 kJ/mol (30%) off for Si, Ge and their compounds, and 44 (54%) too low for metals' oxides. It orders only 24 of 35 clear pairs of films rightly, and wrongly makes nitride faster than silica in dilute HF, and Ge slower than Si in H₂O₂."], "members": [{"member": "Si(NH₂)₂(OH)–NHSiH₃", "ωB97M-V": 42.8, "PBE0-D3(BJ)": 35.2, "r²SCAN-D4": 22.6, "LC-ωPBE-D3(BJ)": 40.4, "CCSD(T)": 47.3, "ωB97M-V in C-PCM": 54.1}, {"member": "Si(OH)₃–NHSiH₃", "ωB97M-V": 50.2, "PBE0-D3(BJ)": 50.6, "r²SCAN-D4": 44.7, "LC-ωPBE-D3(BJ)": 49.3, "CCSD(T)": 60.3, "ωB97M-V in C-PCM": 53.7}], "agreement": {"margin": 4.0, "all methods": {"on_each_member's_sign": {"agree": 2, "disagree": 0}, "on_each_pair's_order": {"agree": 0, "disagree": 0, "too_close_to_tell": 1}}, "PBE0-D3(BJ) against ωB97M-V": {"on_each_member's_sign": {"agree": 2, "disagree": 0}, "on_each_pair's_order": {"agree": 1, "disagree": 0}, "mean_difference": -3.6, "mean_absolute_difference_as_percent_of_the_mean_size": 8.6, "mean_absolute_difference_in_changes_between_members_as_percent_of_their_mean_size": 108.1}, "r²SCAN-D4 against ωB97M-V": {"on_each_member's_sign": {"agree": 2, "disagree": 0}, "on_each_pair's_order": {"agree": 1, "disagree": 0}, "mean_difference": -12.8, "mean_absolute_difference_as_percent_of_the_mean_size": 27.6, "mean_absolute_difference_in_changes_between_members_as_percent_of_their_mean_size": 198.6}, "LC-ωPBE-D3(BJ) against ωB97M-V": {"on_each_member's_sign": {"agree": 2, "disagree": 0}, "on_each_pair's_order": {"agree": 1, "disagree": 0}, "mean_difference": -1.65, "mean_absolute_difference_as_percent_of_the_mean_size": 3.5, "mean_absolute_difference_in_changes_between_members_as_percent_of_their_mean_size": 20.3}, "CCSD(T) against ωB97M-V": {"on_each_member's_sign": {"agree": 2, "disagree": 0}, "on_each_pair's_order": {"agree": 1, "disagree": 0}, "mean_difference": 7.3, "mean_absolute_difference_as_percent_of_the_mean_size": 15.7, "mean_absolute_difference_in_changes_between_members_as_percent_of_their_mean_size": 75.7}, "ωB97M-V in C-PCM against ωB97M-V": {"on_each_member's_sign": {"agree": 2, "disagree": 0}, "on_each_pair's_order": {"agree": 0, "disagree": 0, "too_close_to_tell": 1}, "mean_difference": 7.4, "mean_absolute_difference_as_percent_of_the_mean_size": 15.9, "mean_absolute_difference_in_changes_between_members_as_percent_of_their_mean_size": 105.4}}}, {"quantity": "the free energy of the whole reaction with the neutral reagent, between separate molecules with no explicit water at 25 °C, in kJ/mol", "methods_and_checks": ["Each cluster is a free molecule, whose name gives the bond that breaks after a dash, or as atoms 1 and 2 of its SMILES, and one step's rate isn't a film's etch rate. The functionals' values are def2-TZVPD single points by PySCF 2.15.1, in SMD water unless another continuum is named, on B3LYP-D4's structures, which a learned potential proposed, and with B3LYP-D4's vibrations. Any CCSD(T) is Psi4 1.11's DLPNO, with MP2's correction to the basis limit and ωB97M-V's solvation. The separate reactants are the cluster alone, and the etchant with its waters, each at 1 mol/L but for water, which is pure.", "Against eight measured equilibria, ωB97M-V's net reactions are 28 kJ/mol (109%) too favourable for the four in which HF replaces a borate's OH, and 6 (47%) off on average for the rest.", "Against the NBS tables (Wagman et al., J. Phys. Chem. Ref. Data 11, Suppl. 2, 1982), ωB97M-V in SMD hydrates a lone HF 14 kJ/mol (43%) too weakly, and a water 4 kJ/mol (16%) too strongly, which by itself makes the side with HF too high."], "members": [{"member": "Si(NH₂)₂(OH)–NHSiH₃", "ωB97M-V": -82.7, "PBE0-D3(BJ)": -78.6, "r²SCAN-D4": -87.0, "LC-ωPBE-D3(BJ)": -78.6, "CCSD(T)": -80.7, "ωB97M-V in C-PCM": -83.0}, {"member": "Si(OH)₃–NHSiH₃", "ωB97M-V": -71.6, "PBE0-D3(BJ)": -68.0, "r²SCAN-D4": -76.7, "LC-ωPBE-D3(BJ)": -66.6, "CCSD(T)": -71.5, "ωB97M-V in C-PCM": -73.3}], "agreement": {"margin": 4.0, "all methods": {"on_each_member's_sign": {"agree": 2, "disagree": 0}, "on_each_pair's_order": {"agree": 1, "disagree": 0}}, "PBE0-D3(BJ) against ωB97M-V": {"on_each_member's_sign": {"agree": 2, "disagree": 0}, "on_each_pair's_order": {"agree": 1, "disagree": 0}, "mean_difference": 3.85, "mean_absolute_difference_as_percent_of_the_mean_size": 5.0, "mean_absolute_difference_in_changes_between_members_as_percent_of_their_mean_size": 4.5}, "r²SCAN-D4 against ωB97M-V": {"on_each_member's_sign": {"agree": 2, "disagree": 0}, "on_each_pair's_order": {"agree": 1, "disagree": 0}, "mean_difference": -4.7, "mean_absolute_difference_as_percent_of_the_mean_size": 6.1, "mean_absolute_difference_in_changes_between_members_as_percent_of_their_mean_size": 7.2}, "LC-ωPBE-D3(BJ) against ωB97M-V": {"on_each_member's_sign": {"agree": 2, "disagree": 0}, "on_each_pair's_order": {"agree": 1, "disagree": 0}, "mean_difference": 4.55, "mean_absolute_difference_as_percent_of_the_mean_size": 5.9, "mean_absolute_difference_in_changes_between_members_as_percent_of_their_mean_size": 8.1}, "CCSD(T) against ωB97M-V": {"on_each_member's_sign": {"agree": 2, "disagree": 0}, "on_each_pair's_order": {"agree": 1, "disagree": 0}, "mean_difference": 1.05, "mean_absolute_difference_as_percent_of_the_mean_size": 1.4, "mean_absolute_difference_in_changes_between_members_as_percent_of_their_mean_size": 17.1}, "ωB97M-V in C-PCM against ωB97M-V": {"on_each_member's_sign": {"agree": 2, "disagree": 0}, "on_each_pair's_order": {"agree": 1, "disagree": 0}, "mean_difference": -1.0, "mean_absolute_difference_as_percent_of_the_mean_size": 1.3, "mean_absolute_difference_in_changes_between_members_as_percent_of_their_mean_size": 12.6}}}]}